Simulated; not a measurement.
{"formula": "HgPdIr2O6", "space_group": "Cmmm", "property": "orbital make-up of the electronic states", "method": {"name": "r²SCAN, with Löwdin's projections of the states", "program": "our DFT code", "known_error": "In our tests on 61 crystals, our DFT code and VASP agreed within 0.05 eV on a centre and 1 point on a share nine times in ten, but another choice of orbitals often changes a share by 10 to 60% of itself, and typically moves a centre by 0.1 eV, or by 0.3 for an early metal's d and 0.7 for a metal's p."}, "notes": ["Our DFT code projects the states on free atoms' orbitals, made orthogonal by Löwdin's method, and our own script averages over energy, so counts and shares are approximate.", "A shell's centre is the mean energy of the middle 80% of its filled states, over all its element's atoms, and its marks are the means around their 10% and 90% points. Its count includes its share of the bonds, so a formally empty shell has one too.", "What a shell has below the lowest energy that is counted, as in the 2s bands of N, O and F, is left out, so its count can be short.", "Energies are from the Fermi level, and states are counted down to −12 eV, or −17 for Hg 5d. A shell may have gaps between its marks, so its centre is a mean and needn't be a level. Weight in a distant band can pull a mark far out, and the centre too.", "Densities of states are of both spins, and are converged to about 5%, except beside narrow peaks and in dips. Those at the Fermi level are averaged over about 0.1 eV, so beside a steep edge they take in its tail.", "The rest of the states lies in shells that aren't named, such as most elements' outer s, or in no orbital, as between the atoms. Most metals' empty p shells aren't projected on, so their neighbours' counts and shares take in part of that weight.", "These states are calculated without spin–orbit coupling, which would split Hg 5d and Ir 5d."], "caution": "The crystal's structure or ground state is in some doubt; see the notes after the results.", "structure": {"cell": {"a": 7.185, "b": 10.555, "c": 3.122}, "sites": [["Hg", "2a", 0, 0, 0], ["Pd", "2b", 0.5, 0, 0], ["Ir", "4f", 0.25, 0.25, 0.5], ["O", "4j", 0, 0.1831, 0.5], ["O", "8p", 0.2036, 0.3676, 0]], "relaxed_in": "r²SCAN", "starting_structure": "a calculated one from the Open Quantum Materials Database"}, "values": {"filled_shells": {"Hg 5d": {"electrons_per_atom": 9.9, "centre_eV": -5.92, "lower_mark_eV": -7.3, "upper_mark_eV": -3.9}, "Pd 4d": {"electrons_per_atom": 8.5, "centre_eV": -2.49, "lower_mark_eV": -6.1, "upper_mark_eV": -1.0}, "Ir 5d": {"electrons_per_atom": 6.7, "centre_eV": -3.38, "lower_mark_eV": -7.6, "upper_mark_eV": -0.4}, "O 2p": {"electrons_per_atom": 4.9, "centre_eV": -4.88, "lower_mark_eV": -7.6, "upper_mark_eV": -1.4}}, "states_at_the_fermi_level_per_eV_per_atom": 0.51, "mean_states_per_eV_per_atom_in_ranges_from_the_fermi_level": {"−1.5 to 0 eV": 0.75, "−0.3 to 0 eV": 0.49, "0 to 0.3 eV": 0.42, "0 to 1.5 eV": 0.15}, "shares_at_the_fermi_level_percent": {"Ir 5d": 49, "O 2p": 34, "Pd 4d": 9, "Hg 5d": 1, "the rest": 7}, "states_at_the_fermi_level_per_eV_per_atom_of_its_element": {"Hg 5d": 0.032, "Pd 4d": 0.48, "Ir 5d": 1.26, "O 2p": 0.29}}, "ground_state": {"method": "r²SCAN", "program": "our DFT code", "energy_above_hull_meV_per_atom": 31, "magnetic_order": "none"}, "notes_on_the_results": {"notes": ["Within 1.5 eV of the Fermi level the density of states, per eV and atom and averaged over about 0.1 eV, is highest (1.07) at −0.50 eV. It stays above half of that from −0.72 to −0.28 eV. Unaveraged, it is under 0.002, as in a gap or a very light band, from about +0.87 to +1.42 eV.", "The remaining notes are on the crystal's structure and ground state.", "Spin–orbit coupling takes the ground state's density of states at the Fermi level from 0.51 to 0.30 per eV per atom. So large a change may come from a sharp peak, and is then unreliable."]}, "run_times": {"this_property": ["Our DFT code, r²SCAN single point with density of states (10 atoms, 396 k-points, 2,541-point k-mesh for the density of states): 14 s on 16 vCPUs (AMD EPYC)."]}}